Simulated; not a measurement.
{"formula": "MoN", "space_group": "P6_3mc", "property": "orbital make-up of the electronic states", "method": {"name": "r²SCAN, with Löwdin's projections of the states", "program": "our DFT code", "known_error": "In our tests on 61 crystals, our DFT code and VASP agreed within 0.05 eV on a centre and 1 point on a share nine times in ten, but another choice of orbitals often changes a share by 10 to 60% of itself, and typically moves a centre by 0.1 eV, or by 0.3 for an early metal's d and 0.7 for a metal's p."}, "notes": ["Our DFT code projects the states on free atoms' orbitals, made orthogonal by Löwdin's method, and our own script averages over energy, so counts and shares are approximate.", "A shell's centre is the mean energy of the middle 80% of its filled states, over all its element's atoms, and its marks are the means around their 10% and 90% points. Its count includes its share of the bonds, so a formally empty shell has one too.", "What a shell has below the lowest energy that is counted, as in the 2s bands of N, O and F, is left out, so its count can be short.", "Energies are from the Fermi level, and states are counted down to −12 eV. A shell may have gaps between its marks, so its centre is a mean and needn't be a level. Weight in a distant band can pull a mark far out, and the centre too.", "Densities of states are of both spins, and are converged to about 5%, except beside narrow peaks and in dips. Those at the Fermi level are averaged over about 0.1 eV, so beside a steep edge they take in its tail.", "The rest of the states lies in shells that aren't named, such as most elements' outer s, or in no orbital, as between the atoms. Most metals' empty p shells aren't projected on, so their neighbours' counts and shares take in part of that weight."], "values": {"filled_shells": {"Mo 4d": {"electrons_per_atom": 4.5, "centre_eV": -3.91, "lower_mark_eV": -7.6, "upper_mark_eV": -0.7}, "N 2p": {"electrons_per_atom": 4.1, "centre_eV": -5.81, "lower_mark_eV": -7.9, "upper_mark_eV": -2.9}}, "states_at_the_fermi_level_per_eV_per_atom": 0.34, "mean_states_per_eV_per_atom_in_ranges_from_the_fermi_level": {"−1.5 to 0 eV": 0.39, "−0.3 to 0 eV": 0.38, "0 to 0.3 eV": 0.32, "0 to 1.5 eV": 0.44}, "shares_at_the_fermi_level_percent": {"Mo 4d": 79, "N 2p": 17, "the rest": 4}, "states_at_the_fermi_level_per_eV_per_atom_of_its_element": {"Mo 4d": 0.53, "N 2p": 0.12}}, "structure": {"cell": {"a": 5.737, "c": 5.638}, "sites": [["Mo", "2a", 0, 0, 0], ["Mo", "6c", 0.4858, 0.5142, 0.0066], ["N", "2b", "1/3", "2/3", 0.7312], ["N", "6c", 0.1665, 0.8335, 0.2628]], "relaxed_in": "r²SCAN", "starting_structure": "a measured one from the Crystallography Open Database"}, "ground_state": {"method": "r²SCAN", "program": "our DFT code", "energy_above_hull_meV_per_atom": 33, "magnetic_order": "none"}, "notes_on_the_results": {"notes": ["Within 1.5 eV of the Fermi level the density of states, per eV and atom and averaged over about 0.1 eV, is highest (0.63) at +1.35 eV. Within 1.5 eV of the Fermi level it is lowest (0.21) at the lower end of that range."]}, "run_times": {"this_property": ["Our DFT code, r²SCAN single point with density of states (16 atoms, 7×7×7 k-mesh, 2,028-point k-mesh for the density of states): 28 s on 16 vCPUs (AMD EPYC)."]}}